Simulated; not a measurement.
{"formula": "InAlP2", "space_group": "P-4m2", "property": "a calculation that gave no result", "of": {"calculation": "a search for hops corrected by DFT", "settings": {"ion": "P", "by": "interstitial", "charge": 0, "directions": 1}}, "method": {"name": "a search for hops corrected by DFT, for the crystal as relaxed in r²SCAN", "program": "UPET 0.3.1, and the DFT code"}, "notes": ["The remaining notes are on the crystal's structure and ground state.", "The gap in r²SCAN is typically 20 to 30% too narrow, by our tests."], "caution": "The crystal's structure or ground state is in some doubt; see the notes after the results.", "structure": {"cell": {"a": 4.017, "c": 5.693}, "sites": [["In", "1a", 0, 0, 0], ["Al", "1c", 0.5, 0.5, 0.5], ["P", "2g", 0, 0.5, 0.2725]], "relaxed_in": "r²SCAN", "starting_structure": "a calculated one, made by putting other elements into a structure from the Materials Project or the Crystallography Open Database and relaxing it with the learned potential PET-OMat"}, "ground_state": {"method": "r²SCAN", "program": "dft", "energy_above_hull_meV_per_atom": 14, "magnetic_order": "none"}, "notes_on_the_results": {"notes": ["No barrier is given for interstitial P in a neutral cell, since DFT didn't settle the saddle in 10 steps from the learned potential's structure. The search ran in the learned potential PET-MAD, in a supercell of 64 atoms that repeats every 11.4 Å, with the crystal's lattice held. The supercell is neutral, but its interstitial may pass charge to the crystal's bands, and a real one may be charged. As the potential relaxes it in this supercell, without DFT, the interstitial can rest in several forms. Form A is a pair of P atoms 2.14 Å apart that share one P site. Form B, which is 0.12 eV higher, is at (0.20, 0.00, 0.21), with 1 In at 2.42 Å, 2 Al at 2.96 Å and 2 P at 2.23 Å (1 atom of In has moved 1.1 Å). Form C, which is 0.24 eV higher, is at (0.39, 0.21, 0.40), with 1 Al at 2.23 Å, 1 more Al at 3.05 Å, 2 In at 3.10 to 3.33 Å and 2 P at 2.23 Å (1 atom of Al has moved 1.0 Å). Form D, which is 0.28 eV higher, is a pair of P atoms 2.13 Å apart that share one P site. In r²SCAN, form A is the lowest, and form C is 0.42 eV higher and form B is 0.76 eV higher. Energies are counted from the interstitial's lowest form, and the potential's values, in the same supercell, are in brackets. Those values, all of the potential's other figures below and the lengths of the hops come from structures that the potential relaxed and DFT didn't. The interstitial's hops calculated in r²SCAN are one from form C to form C, of 1.56 Å, with its saddle at 1.00 eV (0.46); one from form A to form C, in which 2 atoms move together, by 1.70 and 1.15 Å, at 2.77 eV (0.44). DFT's steps broke off before they had settled the saddle at 1.00 eV and the saddle at 2.77 eV, so each of those energies is only the last step's, and is no result. The potential's own energies, on structures that it relaxed and DFT didn't, give 0.46 eV in this supercell. DFT has no energy for the saddle that limits the path, so none of its figures counts as a value. For such a defect a potential can be much farther from DFT than for a simple ion in a salt. In the supercell the potential has 0.44 eV for the saddle that limits its own easiest path, and on the same structures, with no atom moved, a second potential, PET-OMat, has 0.31 eV.", "The remaining notes are on the crystal's structure and ground state.", "Another structure of this formula, one from Alexandria in space group I-42d, lies 14 meV per atom below the crystal."]}, "run_times": {"this_calculation": ["The learned potential PET-MAD, relaxations and nudged elastic bands for an interstitial's hops, then single points of the smaller cell in PET-OMat (65 atoms, at least 18 paths, minima and saddles relaxed again with 257 atoms): 2.1 h on 16 vCPUs (AMD EPYC).", "The learned potential PET-MAD, finite-difference Hessian to precondition DFT's steps, 5 runs (65 atoms): 60 to 69 s each on 4 vCPUs (AMD EPYC), summing to 5.5 min.", "r²SCAN single point, 33 runs (65 atoms, 1 k-point, spin-polarised): 11 to 17 s each on 16 vCPUs (AMD EPYC), summing to 7.6 min.", "Together these used 36 vCPU-hours."]}}